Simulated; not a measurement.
{"formula": "Cs3Sb2Cl9", "space_group": "P-3m1", "property": "an insulator's gap by GW with its levels iterated, and r²SCAN's screening held", "method": {"name": "evGW₀, starting from the crystal as relaxed in r²SCAN+rVV10", "program": "VASP 6.6.1; our DFT code", "as_run": ["evGW₀, by VASP on top of our DFT code's G₀W₀, on the structure that r²SCAN+rVV10 relaxed in our DFT code, without spin–orbit coupling or phonons. The levels in G are iterated, while the orbitals and the screening stay r²SCAN's."], "by_quantity": ["band gap, least direct gap: evGW₀"], "in_general": "The quasiparticle levels are put back into the Green's function until they reproduce themselves, while the orbitals and the screening stay r²SCAN's. That suits s and p semiconductors, and fails where r²SCAN's bands are poor. Spin–orbit coupling and phonons are left out. On nine simple solids it missed measured gaps, with phonons' effect removed, by 0.1 eV on average and 0.4 at worst. Our DFT code calculates the first step and VASP the further cycles. Our own scripts extrapolate the first step in plane waves and k-points, add the cycles' change, and interpolate onto denser bands."}, "notes": ["evGW₀, by VASP on top of our DFT code's G₀W₀, on the structure that r²SCAN+rVV10 relaxed in our DFT code, without spin–orbit coupling or phonons. The levels in G are iterated, while the orbitals and the screening stay r²SCAN's."], "values": {"band_gap_by_evGW₀_in_eV": 4.08, "least_direct_gap_by_evGW₀_in_eV": 4.18}, "structure": {"cell": {"a": 7.497, "c": 9.232}, "sites": [["Cs", "1a", 0, 0, 0], ["Cs", "2d", "1/3", "2/3", 0.3311], ["Sb", "2d", "1/3", "2/3", 0.8094], ["Cl", "3e", 0.5, 0, 0], ["Cl", "6i", 0.1714, 0.8286, 0.6611]], "relaxed_in": "r²SCAN+rVV10", "starting_structure": "a measured one from the Crystallography Open Database"}, "notes_on_the_results": {"notes": ["Band gap by evGW₀: 4.08 eV, indirect, from Γ to a point near k = (0, 0.17, 0.42). The least direct gap is 4.18 eV, at Γ. Here k is in the reciprocal axes of the conventional cell.", "Between the two edge states r²SCAN gives a gap of 2.46 eV, one step of GW from it gives 3.90 and evGW₀ gives 4.08.", "One step keeps only the share Z of the correction, 0.79 at the top and 0.81 at the bottom, and iterating the levels restores part of the rest.", "Convergence: the first step is our DFT code's, extrapolated in its k-mesh and basis, with a remainder that is fitted to higher cutoffs in small cells. What the cycles add to it is VASP's, on 6 k-points with the screening cut off at 100 eV. The numerical error is about ±0.09 eV, its largest part from the first step's extrapolations.", "Spin–orbit coupling narrows r²SCAN's gap by 0.26 eV, which isn't included."], "on_the_method": {"caveats": ["The numerical error is about ±0.09 eV, its largest part from the first step's extrapolations."], "uncertainty_of_the_calculation": {"band gap": "0.09 eV"}}}, "run_times": {"this_calculation": ["Our DFT code, G₀W₀@r²SCAN quasiparticle energies with their ground state, 3 runs (14 atoms): from 32 s (2×2×2 k-mesh, 1,080 bands, 100 eV screening cutoff) to 3.3 min (6 k-points, 1,164 bands, 105 eV screening cutoff) on 4 vCPUs (AMD EPYC), summing to 4.9 min.", "Our DFT code, G₀W₀@r²SCAN quasiparticle energies with their ground state, 2 runs (14 atoms): 44 s (18 k-points, 1,080 bands, 100 eV screening cutoff) and 3.1 min (6 k-points, 2,229 bands, 165 eV screening cutoff) on 16 vCPUs (AMD EPYC).", "Our DFT code, G₀W₀@r²SCAN quasiparticle energies with their ground state (14 atoms, 6 k-points, 4,344 bands, 260 eV screening cutoff): 8.8 min on 60 vCPUs (AMD EPYC).", "Our DFT code, r²SCAN+rVV10 single point with band energies (14 atoms, 18 k-points, bands at 4 k-points): 7 s on 4 vCPUs (AMD EPYC).", "Our DFT code, r²SCAN single point, 2 runs (14 atoms): 12 s (18 k-points) and 25 s (100 k-points) on 4 vCPUs (AMD EPYC).", "Our DFT code, r²SCAN single point with band energies, 3 runs (14 atoms, 18 k-points): from 7 s (bands at 2 k-points) to 23 s (bands at 24 k-points) on 4 vCPUs (AMD EPYC), summing to 48 s.", "Our DFT code, r²SCAN+SOC single point with band energies (14 atoms, 18 k-points, with a search for the band edges over many further k-points): 36 s on 16 vCPUs (Intel Xeon)."]}}